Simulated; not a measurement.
{"formula": "CoSbS", "space_group": "Pbca", "property": "effective masses", "method": {"name": "r²SCAN without spin–orbit coupling or phonons, as the bare bands' conductivity masses, averaged over each edge's carriers at 300 K", "program": "The DFT code and BoltzTraP2 26.3.1", "known_error": "We have no test on the edges of a gap that may lie between d levels, whose masses depend strongly on the functional."}, "notes": ["A carrier's mass is the harmonic mean over directions.", "The distance to the next band is the least at one k-point, among the states within 0.1 eV of the edge.", "Coordinates of k are in the reciprocal axes of the conventional cell."], "caution": "Some of these results are doubtful; see the notes after them.", "values": {"electron_mass_mₑ": 0.74, "electron_masses_by_direction_mₑ": {"along c": 0.63, "along a": 0.7, "along b": 0.95}, "electron_density_of_states_mass_mₑ": 1.2, "effective_density_of_conduction_states_at_300_K_per_cm3": 3.3e+19, "conduction_bottom_at": "near k = (0.29, 0, 0)", "distance_to_the_next_conduction_band_eV": 0.04, "hole_mass_mₑ": 0.61, "hole_masses_by_direction_mₑ": {"along c": 0.36, "along a": 0.78, "along b": 1.2}, "hole_density_of_states_mass_mₑ": 1.7, "effective_density_of_valence_states_at_300_K_per_cm3": 5.7e+19, "valence_top_at": "near k = (0, 0.24, 0.33)", "distance_to_the_next_valence_band_eV": 0.0}, "structure": {"cell": {"a": 5.845, "b": 5.924, "c": 11.669}, "sites": [["Co", "8c", 0.0152, 0.1801, 0.1401], ["Sb", "8c", 0.1297, 0.1916, 0.9305], ["S", "8c", 0.1254, 0.5563, 0.1859]], "relaxed_in": "r²SCAN", "starting_structure": "a calculated one from the Materials Project"}, "ground_state": {"method": "r²SCAN", "program": "dft", "energy_above_hull_meV_per_atom": 50, "magnetic_order": "none"}, "notes_on_the_results": {"notes": ["The gap of these bands, 0.50 eV, is well under HSE06's with spin–orbit coupling, 1.01, but HSE06 can overstate the gaps of such compounds, so either may be the nearer.", "The remaining notes are on the crystal's structure and ground state.", "The crystal lies 50 meV per atom above another structure of this formula, a measured one (COD 9004094) in space group Pbca too but with its atoms arranged differently.", "In r²SCAN, a gap as narrow as this crystal's is often half the real one, or less."]}, "run_times": {"this_property": ["r²SCAN single point with band energies, 6 runs (24 atoms, 64 k-points): from 15 s (bands at 36 k-points) to 71 s (bands at 320 k-points) on 16 vCPUs (AMD EPYC), summing to 4.7 min.", "r²SCAN single point with band energies (24 atoms, 64 k-points, bands at 1 k-point): 42 s on 4 vCPUs (AMD EPYC).", "BoltzTraP2, band interpolation and Boltzmann transport (24 atoms, 9 bands, 716 irreducible k-points): 13 s on 4 vCPUs (Intel Xeon).", "Together these used 79 vCPU-minutes."]}}